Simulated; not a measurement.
{"formula": "Cs2RbMg3H9", "space_group": "R-3m", "property": "refractive index and optical absorption", "method": {"name": "r²SCAN by independent particles, moved to HSE06's gap, without excitons, local fields, phonons or spin–orbit coupling", "program": "dft", "known_error": "In our tests on 54 crystals with direct gaps over 1.2 eV, it missed the refractive index measured below the gap by 3% on average, while Abbe numbers were about a quarter too high, and absorption near the edge was often only half the measured."}, "notes": ["The onsets share the error of HSE06's gap. In our tests on 150 semiconductors to which it gave 1 to 4 eV, HSE06 missed the measured gap by 0.3 eV on average, and was up to about 1 eV too narrow in ionic ones.", "Coordinates of k are in the reciprocal axes of the conventional cell.", "The remaining notes are on the crystal's structure and ground state.", "The gap in r²SCAN is typically 20 to 30% too narrow, by our tests."], "values": {"refractive_index_at_long_wavelengths": 1.79, "electronic_permittivity": 3.21, "refractive_index_at_589_nm": 1.84, "birefringence_at_long_wavelengths": 0.005, "birefringence_at_589_nm": 0.006, "abbe_number": 24, "onset_of_direct_absorption_at_1_per_μm_eV": 4.57, "onset_above_band_gap_eV": 0.75, "onset_of_direct_absorption_at_10_per_μm_eV": 5.32, "direct_absorption_at_589_nm_per_μm": 0, "efficiency_of_an_ideal_solar_cell_0.5_μm_thick_by_direct_absorption_percent": 0.0}, "structure": {"cell": {"a": 6.147, "c": 22.175}, "sites": [["Cs", "6c", 0, 0, 0.2134], ["Rb", "3a", 0, 0, 0], ["Mg", "3b", 0, 0, 0.5], ["Mg", "6c", 0, 0, 0.3786], ["H", "9e", 0.5, 0, 0], ["H", "18h", 0.1381, 0.8619, 0.5596]], "relaxed_in": "r²SCAN", "starting_structure": "a calculated one, made by putting other elements into a structure from the Materials Project or the Crystallography Open Database and relaxing it with the learned potential PET-OMat"}, "ground_state": {"method": "r²SCAN", "program": "dft", "energy_above_hull_meV_per_atom": 4, "magnetic_order": "none"}, "notes_on_the_results": {"notes": ["Every transition is moved up by 0.44 eV, which makes the least direct gap 4.46 eV, as in HSE06. The band gap in HSE06 is 3.82 eV, and without phonons nothing is absorbed between the two.", "The transition across r²SCAN's least direct gap, at a point near k = (0.05, 0, 1.13), is weak: its Kane energy 2|p|²/m is 0.31 eV, as a mean over polarisations (0.46 across c and 0.00 along c). The first transition at that point whose mean Kane energy is 1 eV or more lies 1.36 eV higher.", "Some polarisation reaches 1 per μm at 4.50 eV, and at 5.10 eV all of them do, a spread of 0.59 eV. By axis, it is first reached at 4.50 eV across c and 5.10 eV along c.", "Up to 11 eV, the mean ε₂, smoothed by 0.1 eV, has a peak of 8.4 at 6.7 eV."]}, "run_times": {"this_property": ["HSE06 single point with band energies (15 atoms, 25 k-points, bands at 3 k-points): 13 s on 16 vCPUs (Intel Xeon).", "r²SCAN single point with independent-particle optics (15 atoms, 108 k-points, 83 bands, k·p interpolation between the k-points): 40 s on 4 vCPUs (Intel Xeon).", "r²SCAN single point with independent-particle optics (15 atoms, 108 k-points, 1 k-point for the optics, 28 empty bands): 13 s on 4 vCPUs (Intel Xeon).", "Together these used 7.0 vCPU-minutes."]}}